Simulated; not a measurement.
{"material": "amorphous Dy₀.₉Si₀.₁O₁.₃₃N₀.₁₅ on 4H-SiC", "family": "amorphous insulators on GaN and silicon carbide", "design": {"channel": "4H-SiC", "host": "Dy", "guest": "Si", "share": 0.1, "nitrogen": 0.1}, "what": "one periodic stack of amorphous Dy₀.₉Si₀.₁O₁.₃₃N₀.₁₅ and 4H-SiC(0001), with two interfaces", "formula": "Dy35C120H24N7O62Si124", "method": "Quenched from the melt with the learned potential PET-MAD, and partly relaxed in r²SCAN (our DFT code) with the channel's inner planes held. The barriers use this stack's line-up, HSE06 edges for the channel, and dielectric-dependent PBE0 edges for the vibrating glass. The channel is two mirrored halves, whose backs are capped with hydrogen and face each other across a gap.", "check_against_measurements": {"summary": "Barriers for holes were compared with 18 photoemission values from three groups, mostly of simple oxides on GaN. A change of insulator within one group's values was 0.63 eV off, against 1.03 eV for predicting no change, but among the metal oxides alone it was hardly better than predicting no change. Barriers for electrons failed the same check (1.6 eV off, no better than no change), and oxynitrides, the interface's own dipole and the other properties are unchecked.", "properties": {"barrier for holes": {"bar": "missed, with an error in a change of 0.63 eV, where 0.5 was allowed and predicting no change gives 1.03", "least_change_taken_as_resolved": "0.65 eV"}}, "failed": {"barrier for electrons": "an error in a change of 1.63 eV, against a bar of 0.50 and 1.60 for predicting no change"}}, "known_limit": "Against 12 measured cases on GaN and SiC, ten of this method's conduction edges were within about 0.8 eV, as often high as low. MgO's was about 3 eV too low, and that of an oxide of Al and Ti 1.5 eV too high. So a change in the barrier for electrons between insulators was no better than predicting none. Where our DFT code holds a lanthanide's 4f shell in the core, it uses pslibrary's PAW files with an added f projector. That projector was set by agreement with VASP, so a repeat in VASP isn't wholly independent.", "caveats": ["The learned potential treated Dy as Y. DFT has Dy with its 4f shell in the core, so the edges leave out any 4f levels.", "By our own rule, a cell is partly crystallised if its cations' strongest Bragg peak is over half a perfect crystal's. Glassy ones have 0.15 to 0.4 of it, and some lie between.", "The hybrid's gaps of these glasses can miss those of real films by about 2 eV either way. Silica's is 9.9 eV against a measured 8.9 (Afanas'ev and Stesmans, 2000), and MgO's barriers on GaN are 2.3 eV for holes and 0.1 for electrons, against a measured 1.2 and 2.8 (Supardan and colleagues, 2019)."], "quench_ps": 13.8, "partly_crystallised": false, "strongest_bragg_peak_of_the_cations": 0.189, "barriers_ev": {"electrons": -0.247, "holes": 1.847}, "r2scan_gap_at_one_k_point_ev": 2.036, "largest_force_left_ev_angstrom": 0.292, "structure_from_learned_potential": {"lattice_angstrom": [[9.228, 5.328, 0.0], [-9.228, 5.328, 0.0], [0.0, 0.0, 45.795]], "sites_fractional": [["Si", 0.0024, 0.5095, 0.5972], ["Si", 0.1698, 0.84, 0.5994], ["Si", 0.0025, 0.0023, 0.5986], ["Si", 0.1662, 0.3382, 0.5994], ["Si", 0.3323, 0.669, 0.5986], ["Si", 0.3348, 0.1718, 0.5981], ["Si", 0.5024, 0.501, 0.6001], ["Si", 0.6669, 0.8329, 0.5993], ["Si", 0.5038, 0.003, 0.5987], ["Si", 0.6695, 0.3342, 0.6006], ["Si", 0.8342, 0.6709, 0.5978], ["Si", 0.8346, 0.167, 0.5975], ["C", 0.1698, 0.6734, 0.5843], ["C", 0.3366, 0.0046, 0.5853], ["C", 0.1668, 0.1706, 0.5851], ["C", 0.3352, 0.5022, 0.5859], ["C", 0.5012, 0.8346, 0.5854], ["C", 0.503, 0.3362, 0.5855], ["C", 0.6657, 0.6676, 0.5849], ["C", 0.8341, 0.9992, 0.5851], ["C", 0.6689, 0.1686, 0.5847], ["C", 0.8327, 0.5026, 0.5848], ["C", 0.0025, 0.8368, 0.5848], ["C", 0.0005, 0.338, 0.5851], ["Si", 0.1673, 0.6681, 0.5433], ["Si", 0.3339, 0.0007, 0.5438], ["Si", 0.1666, 0.1674, 0.5436], ["Si", 0.3338, 0.5001, 0.544], ["Si", 0.5002, 0.8335, 0.5438], ["Si", 0.5008, 0.3341, 0.544], ["Si", 0.6659, 0.6665, 0.5436], ["Si", 0.8332, 0.9993, 0.5436], ["Si", 0.6668, 0.1672, 0.5436], ["Si", 0.8327, 0.5, 0.5436], ["Si", 0.0006, 0.834, 0.5435], ["Si", 0.0001, 0.3342, 0.5435], ["C", 0.1667, 0.5, 0.5298], ["C", 0.3333, 0.8333, 0.5298], ["C", 0.1667, 1.0, 0.5298], ["C", 0.3333, 0.3333, 0.5298], ["C", 0.5, 0.6667, 0.5298], ["C", 0.5, 0.1667, 0.5298], ["C", 0.6667, 0.5, 0.5298], ["C", 0.8333, 0.8333, 0.5298], ["C", 0.6667, 1.0, 0.5298], ["C", 0.8333, 0.3333, 0.5298], ["C", 0.0, 0.6667, 0.5298], ["C", 0.0, 0.1667, 0.5298], ["Si", 0.1667, 0.5, 0.4885], ["Si", 0.3333, 0.8333, 0.4885], ["Si", 0.1667, 1.0, 0.4885], ["Si", 0.3333, 0.3333, 0.4885], ["Si", 0.5, 0.6667, 0.4885], ["Si", 0.5, 0.1667, 0.4885], ["Si", 0.6667, 0.5, 0.4885], ["Si", 0.8333, 0.8333, 0.4885], ["Si", 0.6667, 1.0, 0.4885], ["Si", 0.8333, 0.3333, 0.4885], ["Si", 0.0, 0.6667, 0.4885], ["Si", 0.0, 0.1667, 0.4885], ["C", 0.1667, 0.6667, 0.4747], ["C", 0.3333, 0.0, 0.4747], ["C", 0.1667, 0.1667, 0.4747], ["C", 0.3333, 0.5, 0.4747], ["C", 0.5, 0.8333, 0.4747], ["C", 0.5, 0.3333, 0.4747], ["C", 0.6667, 0.6667, 0.4747], ["C", 0.8333, 0.0, 0.4747], ["C", 0.6667, 0.1667, 0.4747], ["C", 0.8333, 0.5, 0.4747], ["C", 0.0, 0.8333, 0.4747], ["C", 0.0, 0.3333, 0.4747], ["Si", 0.1667, 0.6667, 0.4335], ["Si", 0.3333, 0.0, 0.4335], ["Si", 0.1667, 0.1667, 0.4335], ["Si", 0.3333, 0.5, 0.4335], ["Si", 0.5, 0.8333, 0.4335], ["Si", 0.5, 0.3333, 0.4335], ["Si", 0.6667, 0.6667, 0.4335], ["Si", 0.8333, 0.0, 0.4335], ["Si", 0.6667, 0.1667, 0.4335], ["Si", 0.8333, 0.5, 0.4335], ["Si", 0.0, 0.8333, 0.4335], ["Si", 0.0, 0.3333, 0.4335], ["C", 1.0, 0.5, 0.4198], ["C", 0.1667, 0.8333, 0.4198], ["C", 0.0, 0.0, 0.4198], ["C", 0.1667, 0.3333, 0.4198], ["C", 0.3333, 0.6667, 0.4198], ["C", 0.3333, 0.1667, 0.4198], ["C", 0.5, 0.5, 0.4198], ["C", 0.6667, 0.8333, 0.4198], ["C", 0.5, 1.0, 0.4198], ["C", 0.6667, 0.3333, 0.4198], ["C", 0.8333, 0.6667, 0.4198], ["C", 0.8333, 0.1667, 0.4198], ["Si", 1.0, 0.5, 0.3785], ["Si", 0.1667, 0.8333, 0.3785], ["Si", 0.0, 0.0, 0.3785], ["Si", 0.1667, 0.3333, 0.3785], ["Si", 0.3333, 0.6667, 0.3785], ["Si", 0.3333, 0.1667, 0.3785], ["Si", 0.5, 0.5, 0.3785], ["Si", 0.6667, 0.8333, 0.3785], ["Si", 0.5, 1.0, 0.3785], ["Si", 0.6667, 0.3333, 0.3785], ["Si", 0.8333, 0.6667, 0.3785], ["Si", 0.8333, 0.1667, 0.3785], ["C", 0.1667, 0.6667, 0.3647], ["C", 0.3333, 0.0, 0.3647], ["C", 0.1667, 0.1667, 0.3647], ["C", 0.3333, 0.5, 0.3647], ["C", 0.5, 0.8333, 0.3647], ["C", 0.5, 0.3333, 0.3647], ["C", 0.6667, 0.6667, 0.3647], ["C", 0.8333, 0.0, 0.3647], ["C", 0.6667, 0.1667, 0.3647], ["C", 0.8333, 0.5, 0.3647], ["C", 0.0, 0.8333, 0.3647], ["C", 0.0, 0.3333, 0.3647], ["H", 0.1667, 0.6667, 0.3414], ["H", 0.3333, 0.0, 0.3414], ["H", 0.1667, 0.1667, 0.3414], ["H", 0.3333, 0.5, 0.3414], ["H", 0.5, 0.8333, 0.3414], ["H", 0.5, 0.3333, 0.3414], ["H", 0.6667, 0.6667, 0.3414], ["H", 0.8333, 0.0, 0.3414], ["H", 0.6667, 0.1667, 0.3414], ["H", 0.8333, 0.5, 0.3414], ["H", 0.0, 0.8333, 0.3414], ["H", 0.0, 0.3333, 0.3414], ["Si", 0.9941, 0.4983, 0.0004], ["Si", 0.1702, 0.8359, 0.0], ["Si", 0.0006, 0.9969, 0.9985], ["Si", 0.1654, 0.3367, 0.9998], ["Si", 0.3304, 0.6677, 0.9988], ["Si", 0.3319, 0.1697, 0.0005], ["Si", 0.4936, 0.4973, 0.0017], ["Si", 0.6664, 0.8301, 0.9982], ["Si", 0.5059, 0.0047, 0.9966], ["Si", 0.6637, 0.3424, 0.0006], ["Si", 0.8353, 0.6677, 0.0023], ["Si", 0.8396, 0.1631, 0.9992], ["C", 0.1644, 0.6658, 0.0132], ["C", 0.3377, 0.0034, 0.0128], ["C", 0.1639, 0.1676, 0.0131], ["C", 0.3301, 0.5025, 0.0141], ["C", 0.5003, 0.8346, 0.0118], ["C", 0.4962, 0.3333, 0.0151], ["C", 0.6647, 0.6653, 0.0138], ["C", 0.8327, 0.9955, 0.013], ["C", 0.6715, 0.1718, 0.0115], ["C", 0.8324, 0.5009, 0.0151], ["C", 0.0033, 0.835, 0.0142], ["C", 0.9989, 0.3333, 0.0136], ["Si", 0.1664, 0.6665, 0.0547], ["Si", 0.3346, 0.0007, 0.0544], ["Si", 0.1658, 0.1667, 0.0546], ["Si", 0.3325, 0.5006, 0.0551], ["Si", 0.5001, 0.8338, 0.054], ["Si", 0.4993, 0.333, 0.0556], ["Si", 0.6662, 0.6669, 0.055], ["Si", 0.833, 0.999, 0.0545], ["Si", 0.6675, 0.1673, 0.0539], ["Si", 0.8333, 0.4999, 0.0557], ["Si", 0.001, 0.8342, 0.0551], ["Si", 0.9996, 0.3331, 0.0549], ["C", 0.1667, 0.5, 0.0686], ["C", 0.3333, 0.8333, 0.0686], ["C", 0.1667, 1.0, 0.0686], ["C", 0.3333, 0.3333, 0.0686], ["C", 0.5, 0.6667, 0.0686], ["C", 0.5, 0.1667, 0.0686], ["C", 0.6667, 0.5, 0.0686], ["C", 0.8333, 0.8333, 0.0686], ["C", 0.6667, 1.0, 0.0686], ["C", 0.8333, 0.3333, 0.0686], ["C", 0.0, 0.6667, 0.0686], ["C", 0.0, 0.1667, 0.0686], ["Si", 0.1667, 0.5, 0.11], ["Si", 0.3333, 0.8333, 0.11], ["Si", 0.1667, 1.0, 0.11], ["Si", 0.3333, 0.3333, 0.11], ["Si", 0.5, 0.6667, 0.11], ["Si", 0.5, 0.1667, 0.11], ["Si", 0.6667, 0.5, 0.11], ["Si", 0.8333, 0.8333, 0.11], ["Si", 0.6667, 1.0, 0.11], ["Si", 0.8333, 0.3333, 0.11], ["Si", 0.0, 0.6667, 0.11], ["Si", 0.0, 0.1667, 0.11], ["C", 0.1667, 0.6667, 0.1237], ["C", 0.3333, 0.0, 0.1237], ["C", 0.1667, 0.1667, 0.1237], ["C", 0.3333, 0.5, 0.1237], ["C", 0.5, 0.8333, 0.1237], ["C", 0.5, 0.3333, 0.1237], ["C", 0.6667, 0.6667, 0.1237], ["C", 0.8333, 0.0, 0.1237], ["C", 0.6667, 0.1667, 0.1237], ["C", 0.8333, 0.5, 0.1237], ["C", 0.0, 0.8333, 0.1237], ["C", 0.0, 0.3333, 0.1237], ["Si", 0.1667, 0.6667, 0.165], ["Si", 0.3333, 0.0, 0.165], ["Si", 0.1667, 0.1667, 0.165], ["Si", 0.3333, 0.5, 0.165], ["Si", 0.5, 0.8333, 0.165], ["Si", 0.5, 0.3333, 0.165], ["Si", 0.6667, 0.6667, 0.165], ["Si", 0.8333, 0.0, 0.165], ["Si", 0.6667, 0.1667, 0.165], ["Si", 0.8333, 0.5, 0.165], ["Si", 0.0, 0.8333, 0.165], ["Si", 0.0, 0.3333, 0.165], ["C", 1.0, 0.5, 0.1786], ["C", 0.1667, 0.8333, 0.1786], ["C", 0.0, 0.0, 0.1786], ["C", 0.1667, 0.3333, 0.1786], ["C", 0.3333, 0.6667, 0.1786], ["C", 0.3333, 0.1667, 0.1786], ["C", 0.5, 0.5, 0.1786], ["C", 0.6667, 0.8333, 0.1786], ["C", 0.5, 1.0, 0.1786], ["C", 0.6667, 0.3333, 0.1786], ["C", 0.8333, 0.6667, 0.1786], ["C", 0.8333, 0.1667, 0.1786], ["Si", 1.0, 0.5, 0.2199], ["Si", 0.1667, 0.8333, 0.2199], ["Si", 0.0, 0.0, 0.2199], ["Si", 0.1667, 0.3333, 0.2199], ["Si", 0.3333, 0.6667, 0.2199], ["Si", 0.3333, 0.1667, 0.2199], ["Si", 0.5, 0.5, 0.2199], ["Si", 0.6667, 0.8333, 0.2199], ["Si", 0.5, 1.0, 0.2199], ["Si", 0.6667, 0.3333, 0.2199], ["Si", 0.8333, 0.6667, 0.2199], ["Si", 0.8333, 0.1667, 0.2199], ["C", 0.1667, 0.6667, 0.2337], ["C", 0.3333, 0.0, 0.2337], ["C", 0.1667, 0.1667, 0.2337], ["C", 0.3333, 0.5, 0.2337], ["C", 0.5, 0.8333, 0.2337], ["C", 0.5, 0.3333, 0.2337], ["C", 0.6667, 0.6667, 0.2337], ["C", 0.8333, 0.0, 0.2337], ["C", 0.6667, 0.1667, 0.2337], ["C", 0.8333, 0.5, 0.2337], ["C", 0.0, 0.8333, 0.2337], ["C", 0.0, 0.3333, 0.2337], ["H", 0.1667, 0.6667, 0.2571], ["H", 0.3333, 0.0, 0.2571], ["H", 0.1667, 0.1667, 0.2571], ["H", 0.3333, 0.5, 0.2571], ["H", 0.5, 0.8333, 0.2571], ["H", 0.5, 0.3333, 0.2571], ["H", 0.6667, 0.6667, 0.2571], ["H", 0.8333, 0.0, 0.2571], ["H", 0.6667, 0.1667, 0.2571], ["H", 0.8333, 0.5, 0.2571], ["H", 0.0, 0.8333, 0.2571], ["H", 0.0, 0.3333, 0.2571], ["O", 0.5284, 0.5304, 0.7801], ["Dy", 0.6268, 0.7541, 0.7959], ["Dy", 0.6068, 0.057, 0.8703], ["N", 0.5212, 0.0147, 0.9589], ["O", 0.1739, 0.5102, 0.7852], ["O", 0.6656, 0.8304, 0.6359], ["O", 0.8715, 0.8939, 0.7855], ["O", 0.6943, 0.3327, 0.7867], ["Dy", 0.3016, 0.7261, 0.812], ["Dy", 0.5601, 0.402, 0.8132], ["N", 0.0425, 0.1909, 0.8347], ["O", 0.6794, 0.4862, 0.8967], ["N", 0.6728, 0.3309, 0.638], ["Si", 0.5404, 0.3536, 0.8798], ["Dy", 0.1892, 0.1667, 0.8634], ["Dy", 0.9012, 0.0125, 0.9249], ["O", 0.0025, 0.8908, 0.7339], ["Dy", 0.0033, 0.6622, 0.728], ["O", 0.0985, 0.9411, 0.8539], ["O", 0.0864, 0.4691, 0.6881], ["O", 0.8377, 0.1594, 0.6334], ["Dy", 0.865, 0.0387, 0.7411], ["O", 0.9074, 0.2206, 0.7881], ["O", 0.9465, 0.6663, 0.6839], ["Dy", 0.2365, 0.099, 0.7381], ["O", 0.7148, 0.6524, 0.8322], ["O", 0.6657, 0.817, 0.9619], ["O", 0.1549, 0.928, 0.908], ["O", 0.6748, 0.6871, 0.6873], ["O", 0.7685, 0.2414, 0.8981], ["Dy", 0.7028, 0.2866, 0.7339], ["O", 0.1149, 0.2044, 0.9066], ["Dy", 0.1696, 0.6898, 0.6644], ["N", 0.0585, 0.6092, 0.9012], ["O", 0.2951, 0.1251, 0.6929], ["O", 0.6994, 0.199, 0.6888], ["Si", 0.9864, 0.8584, 0.7691], ["Dy", 0.7201, 0.2283, 0.944], ["O", 0.9248, 0.6823, 0.7738], ["O", 0.7261, 0.0559, 0.8291], ["O", 0.854, 0.155, 0.9631], ["O", 0.6586, 0.3642, 0.9653], ["Dy", 0.6973, 0.5105, 0.6648], ["Dy", 0.3405, 0.0263, 0.9349], ["O", 0.4612, 0.595, 0.9125], ["Dy", 0.4711, 0.6506, 0.666], ["O", 0.6649, 0.0672, 0.7457], ["Dy", 0.5034, 0.8225, 0.9313], ["Dy", 0.8926, 0.8377, 0.6694], ["O", 0.3944, 0.5813, 0.7157], ["O", 0.1598, 0.3378, 0.6353], ["O", 0.4745, 0.834, 0.7815], ["Si", 0.8948, 0.1932, 0.8244], ["Dy", 0.5822, 0.5792, 0.732], ["O", 0.5105, 0.5057, 0.6366], ["Dy", 0.3142, 0.3301, 0.9339], ["Dy", 0.6908, 0.0023, 0.6666], ["N", 0.3813, 0.9759, 0.8238], ["Dy", 0.0005, 0.7461, 0.9323], ["O", 0.5136, 0.0068, 0.6346], ["Dy", 0.9401, 0.4635, 0.793], ["Dy", 0.1636, 0.1799, 0.6623], ["O", 0.3291, 0.1805, 0.9646], ["Dy", 0.1633, 0.4619, 0.7308], ["Dy", 0.9545, 0.7904, 0.8253], ["O", 0.0587, 0.6581, 0.8314], ["O", 0.9999, 0.9853, 0.9631], ["Si", 0.3099, 0.0543, 0.8013], ["O", 0.4242, 0.2356, 0.903], ["O", 0.8312, 0.6816, 0.6333], ["O", 0.454, 0.4162, 0.8605], ["O", 0.4143, 0.1158, 0.7704], ["O", 0.6285, 0.4174, 0.7116], ["O", 0.0102, 0.5281, 0.6329], ["Dy", 0.5908, 0.6791, 0.871], ["O", 0.3307, 0.1774, 0.6342], ["O", 0.32, 0.6659, 0.9624], ["Dy", 0.1613, 0.2923, 0.7928], ["O", 0.4834, 0.8503, 0.6855], ["O", 0.8902, 0.0298, 0.6918], ["O", 0.6639, 0.8033, 0.7455], ["O", 0.893, 0.3404, 0.8359], ["Dy", 0.4674, 0.8267, 0.7324], ["Dy", 0.1393, 0.5115, 0.9349], ["N", 0.1435, 0.9501, 0.7863], ["O", 0.4766, 0.4852, 0.9664], ["O", 0.1795, 0.8418, 0.9643], ["O", 0.9314, 0.4411, 0.7429], ["O", 0.3242, 0.6672, 0.6347], ["N", 0.1281, 0.2288, 0.7447], ["O", 0.3223, 0.2113, 0.8135], ["O", 0.6109, 0.2926, 0.8558], ["O", 0.0087, 0.0044, 0.635], ["O", 0.4126, 0.9244, 0.8977], ["Dy", 0.6593, 0.6074, 0.938], ["O", 0.8377, 0.6641, 0.967], ["Dy", 0.4799, 0.1461, 0.663], ["Dy", 0.8978, 0.3435, 0.6605], ["Dy", 0.592, 0.0772, 0.792], ["O", 0.8296, 0.7858, 0.9117], ["O", 0.2224, 0.7232, 0.7256], ["O", 0.1731, 0.8464, 0.6351], ["O", 0.167, 0.3512, 0.9639], ["Dy", 0.867, 0.4482, 0.8744], ["Dy", 0.2019, 0.825, 0.8732], ["O", 0.6703, 0.9173, 0.8954], ["O", 0.9809, 0.4922, 0.9643], ["O", 0.472, 0.715, 0.8365]]}, "structure_after_r2scan": {"lattice_angstrom": [[9.228, 5.328, 0.0], [-9.228, 5.328, 0.0], [0.0, 0.0, 45.795]], "sites_fractional": [["Si", 0.9999, 0.5038, 0.5976], ["Si", 0.1685, 0.8369, 0.5991], ["Si", 0.0003, 0.9988, 0.5989], ["Si", 0.1672, 0.3368, 0.5996], ["Si", 0.3305, 0.6656, 0.5981], ["Si", 0.3334, 0.1683, 0.5973], ["Si", 0.502, 0.4979, 0.5993], ["Si", 0.6639, 0.8288, 0.5993], ["Si", 0.5017, 0.999, 0.5983], ["Si", 0.6678, 0.3308, 0.6004], ["Si", 0.8339, 0.6698, 0.5975], ["Si", 0.8325, 0.1625, 0.5984], ["C", 0.1667, 0.6688, 0.5845], ["C", 0.3353, 0.0016, 0.585], ["C", 0.1652, 0.1679, 0.5853], ["C", 0.3348, 0.4999, 0.5855], ["C", 0.4993, 0.8316, 0.5851], ["C", 0.5018, 0.333, 0.5852], ["C", 0.6651, 0.6653, 0.5847], ["C", 0.8324, 0.9962, 0.5855], ["C", 0.668, 0.1656, 0.5849], ["C", 0.832, 0.5005, 0.5851], ["C", 0.0018, 0.8351, 0.5847], ["C", 0.9992, 0.3337, 0.5856], ["Si", 0.1666, 0.6673, 0.5434], ["Si", 0.3338, 0.0002, 0.5436], ["Si", 0.1661, 0.1669, 0.5437], ["Si", 0.3338, 0.4997, 0.5439], ["Si", 0.5, 0.833, 0.5437], ["Si", 0.5009, 0.3336, 0.5438], ["Si", 0.6658, 0.6663, 0.5435], ["Si", 0.8329, 0.9988, 0.5438], ["Si", 0.6669, 0.1668, 0.5437], ["Si", 0.8326, 0.4996, 0.5437], ["Si", 0.0005, 0.8338, 0.5435], ["Si", 0.9999, 0.3333, 0.5438], ["C", 0.1667, 0.5, 0.5298], ["C", 0.3333, 0.8333, 0.5298], ["C", 0.1667, 1.0, 0.5298], ["C", 0.3333, 0.3333, 0.5298], ["C", 0.5, 0.6667, 0.5298], ["C", 0.5, 0.1667, 0.5298], ["C", 0.6667, 0.5, 0.5298], ["C", 0.8333, 0.8333, 0.5298], ["C", 0.6667, 1.0, 0.5298], ["C", 0.8333, 0.3333, 0.5298], ["C", 0.0, 0.6667, 0.5298], ["C", 0.0, 0.1667, 0.5298], ["Si", 0.1667, 0.5, 0.4885], ["Si", 0.3333, 0.8333, 0.4885], ["Si", 0.1667, 1.0, 0.4885], ["Si", 0.3333, 0.3333, 0.4885], ["Si", 0.5, 0.6667, 0.4885], ["Si", 0.5, 0.1667, 0.4885], ["Si", 0.6667, 0.5, 0.4885], ["Si", 0.8333, 0.8333, 0.4885], ["Si", 0.6667, 1.0, 0.4885], ["Si", 0.8333, 0.3333, 0.4885], ["Si", 0.0, 0.6667, 0.4885], ["Si", 0.0, 0.1667, 0.4885], ["C", 0.1667, 0.6667, 0.4747], ["C", 0.3333, 0.0, 0.4747], ["C", 0.1667, 0.1667, 0.4747], ["C", 0.3333, 0.5, 0.4747], ["C", 0.5, 0.8333, 0.4747], ["C", 0.5, 0.3333, 0.4747], ["C", 0.6667, 0.6667, 0.4747], ["C", 0.8333, 0.0, 0.4747], ["C", 0.6667, 0.1667, 0.4747], ["C", 0.8333, 0.5, 0.4747], ["C", 0.0, 0.8333, 0.4747], ["C", 0.0, 0.3333, 0.4747], ["Si", 0.1667, 0.6667, 0.4335], ["Si", 0.3333, 0.0, 0.4335], ["Si", 0.1667, 0.1667, 0.4335], ["Si", 0.3333, 0.5, 0.4335], ["Si", 0.5, 0.8333, 0.4335], ["Si", 0.5, 0.3333, 0.4335], ["Si", 0.6667, 0.6667, 0.4335], ["Si", 0.8333, 0.0, 0.4335], ["Si", 0.6667, 0.1667, 0.4335], ["Si", 0.8333, 0.5, 0.4335], ["Si", 0.0, 0.8333, 0.4335], ["Si", 0.0, 0.3333, 0.4335], ["C", 1.0, 0.5, 0.4198], ["C", 0.1667, 0.8333, 0.4198], ["C", 0.0, 0.0, 0.4198], ["C", 0.1667, 0.3333, 0.4198], ["C", 0.3333, 0.6667, 0.4198], ["C", 0.3333, 0.1667, 0.4198], ["C", 0.5, 0.5, 0.4198], ["C", 0.6667, 0.8333, 0.4198], ["C", 0.5, 1.0, 0.4198], ["C", 0.6667, 0.3333, 0.4198], ["C", 0.8333, 0.6667, 0.4198], ["C", 0.8333, 0.1667, 0.4198], ["Si", 1.0, 0.5, 0.3785], ["Si", 0.1667, 0.8333, 0.3785], ["Si", 0.0, 0.0, 0.3785], ["Si", 0.1667, 0.3333, 0.3785], ["Si", 0.3333, 0.6667, 0.3785], ["Si", 0.3333, 0.1667, 0.3785], ["Si", 0.5, 0.5, 0.3785], ["Si", 0.6667, 0.8333, 0.3785], ["Si", 0.5, 1.0, 0.3785], ["Si", 0.6667, 0.3333, 0.3785], ["Si", 0.8333, 0.6667, 0.3785], ["Si", 0.8333, 0.1667, 0.3785], ["C", 0.1667, 0.6667, 0.3647], ["C", 0.3333, 0.0, 0.3647], ["C", 0.1667, 0.1667, 0.3647], ["C", 0.3333, 0.5, 0.3647], ["C", 0.5, 0.8333, 0.3647], ["C", 0.5, 0.3333, 0.3647], ["C", 0.6667, 0.6667, 0.3647], ["C", 0.8333, 0.0, 0.3647], ["C", 0.6667, 0.1667, 0.3647], ["C", 0.8333, 0.5, 0.3647], ["C", 0.0, 0.8333, 0.3647], ["C", 0.0, 0.3333, 0.3647], ["H", 0.1667, 0.6667, 0.3414], ["H", 0.3333, 0.0, 0.3414], ["H", 0.1667, 0.1667, 0.3414], ["H", 0.3333, 0.5, 0.3414], ["H", 0.5, 0.8333, 0.3414], ["H", 0.5, 0.3333, 0.3414], ["H", 0.6667, 0.6667, 0.3414], ["H", 0.8333, 0.0, 0.3414], ["H", 0.6667, 0.1667, 0.3414], ["H", 0.8333, 0.5, 0.3414], ["H", 0.0, 0.8333, 0.3414], ["H", 0.0, 0.3333, 0.3414], ["Si", 0.9921, 0.4946, 0.0008], ["Si", 0.1689, 0.834, 0.9993], ["Si", 0.001, 0.9948, 0.9986], ["Si", 0.1653, 0.3357, 0.9998], ["Si", 0.3299, 0.6659, 0.999], ["Si", 0.3314, 0.1684, 0.0003], ["Si", 0.4938, 0.4967, 0.0014], ["Si", 0.6668, 0.8282, 0.9985], ["Si", 0.5054, 0.0029, 0.9967], ["Si", 0.6631, 0.3423, 0.0004], ["Si", 0.8365, 0.6665, 0.0015], ["Si", 0.8404, 0.1617, 0.9998], ["C", 0.1634, 0.6643, 0.0128], ["C", 0.3364, 0.0016, 0.0124], ["C", 0.1639, 0.1667, 0.0129], ["C", 0.3305, 0.5014, 0.014], ["C", 0.5003, 0.833, 0.0118], ["C", 0.4956, 0.3322, 0.0149], ["C", 0.6657, 0.6637, 0.0135], ["C", 0.833, 0.9939, 0.0131], ["C", 0.6716, 0.1711, 0.0112], ["C", 0.8317, 0.4998, 0.015], ["C", 0.0032, 0.8331, 0.0141], ["C", 0.9992, 0.3316, 0.014], ["Si", 0.166, 0.6662, 0.0546], ["Si", 0.3342, 0.0003, 0.0543], ["Si", 0.1658, 0.1666, 0.0545], ["Si", 0.3325, 0.5004, 0.055], ["Si", 0.5, 0.8334, 0.054], ["Si", 0.4992, 0.333, 0.0555], ["Si", 0.6664, 0.6664, 0.0549], ["Si", 0.8332, 0.9986, 0.0546], ["Si", 0.6676, 0.1677, 0.054], ["Si", 0.8331, 0.4999, 0.0555], ["Si", 0.001, 0.8336, 0.055], ["Si", 0.9999, 0.3329, 0.0551], ["C", 0.1667, 0.5, 0.0686], ["C", 0.3333, 0.8333, 0.0686], ["C", 0.1667, 1.0, 0.0686], ["C", 0.3333, 0.3333, 0.0686], ["C", 0.5, 0.6667, 0.0686], ["C", 0.5, 0.1667, 0.0686], ["C", 0.6667, 0.5, 0.0686], ["C", 0.8333, 0.8333, 0.0686], ["C", 0.6667, 1.0, 0.0686], ["C", 0.8333, 0.3333, 0.0686], ["C", 0.0, 0.6667, 0.0686], ["C", 0.0, 0.1667, 0.0686], ["Si", 0.1667, 0.5, 0.11], ["Si", 0.3333, 0.8333, 0.11], ["Si", 0.1667, 1.0, 0.11], ["Si", 0.3333, 0.3333, 0.11], ["Si", 0.5, 0.6667, 0.11], ["Si", 0.5, 0.1667, 0.11], ["Si", 0.6667, 0.5, 0.11], ["Si", 0.8333, 0.8333, 0.11], ["Si", 0.6667, 1.0, 0.11], ["Si", 0.8333, 0.3333, 0.11], ["Si", 0.0, 0.6667, 0.11], ["Si", 0.0, 0.1667, 0.11], ["C", 0.1667, 0.6667, 0.1237], ["C", 0.3333, 0.0, 0.1237], ["C", 0.1667, 0.1667, 0.1237], ["C", 0.3333, 0.5, 0.1237], ["C", 0.5, 0.8333, 0.1237], ["C", 0.5, 0.3333, 0.1237], ["C", 0.6667, 0.6667, 0.1237], ["C", 0.8333, 0.0, 0.1237], ["C", 0.6667, 0.1667, 0.1237], ["C", 0.8333, 0.5, 0.1237], ["C", 0.0, 0.8333, 0.1237], ["C", 0.0, 0.3333, 0.1237], ["Si", 0.1667, 0.6667, 0.165], ["Si", 0.3333, 0.0, 0.165], ["Si", 0.1667, 0.1667, 0.165], ["Si", 0.3333, 0.5, 0.165], ["Si", 0.5, 0.8333, 0.165], ["Si", 0.5, 0.3333, 0.165], ["Si", 0.6667, 0.6667, 0.165], ["Si", 0.8333, 0.0, 0.165], ["Si", 0.6667, 0.1667, 0.165], ["Si", 0.8333, 0.5, 0.165], ["Si", 0.0, 0.8333, 0.165], ["Si", 0.0, 0.3333, 0.165], ["C", 1.0, 0.5, 0.1786], ["C", 0.1667, 0.8333, 0.1786], ["C", 0.0, 0.0, 0.1786], ["C", 0.1667, 0.3333, 0.1786], ["C", 0.3333, 0.6667, 0.1786], ["C", 0.3333, 0.1667, 0.1786], ["C", 0.5, 0.5, 0.1786], ["C", 0.6667, 0.8333, 0.1786], ["C", 0.5, 1.0, 0.1786], ["C", 0.6667, 0.3333, 0.1786], ["C", 0.8333, 0.6667, 0.1786], ["C", 0.8333, 0.1667, 0.1786], ["Si", 1.0, 0.5, 0.2199], ["Si", 0.1667, 0.8333, 0.2199], ["Si", 0.0, 0.0, 0.2199], ["Si", 0.1667, 0.3333, 0.2199], ["Si", 0.3333, 0.6667, 0.2199], ["Si", 0.3333, 0.1667, 0.2199], ["Si", 0.5, 0.5, 0.2199], ["Si", 0.6667, 0.8333, 0.2199], ["Si", 0.5, 1.0, 0.2199], ["Si", 0.6667, 0.3333, 0.2199], ["Si", 0.8333, 0.6667, 0.2199], ["Si", 0.8333, 0.1667, 0.2199], ["C", 0.1667, 0.6667, 0.2337], ["C", 0.3333, 0.0, 0.2337], ["C", 0.1667, 0.1667, 0.2337], ["C", 0.3333, 0.5, 0.2337], ["C", 0.5, 0.8333, 0.2337], ["C", 0.5, 0.3333, 0.2337], ["C", 0.6667, 0.6667, 0.2337], ["C", 0.8333, 0.0, 0.2337], ["C", 0.6667, 0.1667, 0.2337], ["C", 0.8333, 0.5, 0.2337], ["C", 0.0, 0.8333, 0.2337], ["C", 0.0, 0.3333, 0.2337], ["H", 0.1667, 0.6667, 0.2571], ["H", 0.3333, 0.0, 0.2571], ["H", 0.1667, 0.1667, 0.2571], ["H", 0.3333, 0.5, 0.2571], ["H", 0.5, 0.8333, 0.2571], ["H", 0.5, 0.3333, 0.2571], ["H", 0.6667, 0.6667, 0.2571], ["H", 0.8333, 0.0, 0.2571], ["H", 0.6667, 0.1667, 0.2571], ["H", 0.8333, 0.5, 0.2571], ["H", 0.0, 0.8333, 0.2571], ["H", 0.0, 0.3333, 0.2571], ["O", 0.5151, 0.4923, 0.777], ["Dy", 0.6076, 0.7112, 0.7941], ["Dy", 0.6237, 0.0694, 0.8738], ["N", 0.5207, 0.0113, 0.959], ["O", 0.1528, 0.4581, 0.787], ["O", 0.6563, 0.8206, 0.6357], ["O", 0.8476, 0.8541, 0.7822], ["O", 0.6738, 0.2901, 0.7879], ["Dy", 0.2809, 0.6819, 0.8101], ["Dy", 0.5405, 0.3653, 0.8121], ["N", 0.0155, 0.1375, 0.8372], ["O", 0.6715, 0.487, 0.8931], ["N", 0.6704, 0.3243, 0.6381], ["Si", 0.5341, 0.3387, 0.8794], ["Dy", 0.1671, 0.1209, 0.8669], ["Dy", 0.8973, 0.0186, 0.9275], ["O", 0.9862, 0.8669, 0.731], ["Dy", 0.9692, 0.5991, 0.7254], ["O", 0.0809, 0.9, 0.8518], ["O", 0.0506, 0.4675, 0.6927], ["O", 0.8311, 0.1508, 0.6346], ["Dy", 0.8425, 0.0084, 0.7419], ["O", 0.8815, 0.1715, 0.7909], ["O", 0.9561, 0.6749, 0.6825], ["Dy", 0.2145, 0.0702, 0.7373], ["O", 0.698, 0.6148, 0.8292], ["O", 0.6678, 0.8136, 0.9622], ["O", 0.165, 0.9413, 0.9043], ["O", 0.6624, 0.6729, 0.6861], ["O", 0.7749, 0.2623, 0.9001], ["Dy", 0.6804, 0.2542, 0.7362], ["O", 0.1121, 0.1948, 0.9073], ["Dy", 0.1612, 0.6809, 0.663], ["N", 0.0581, 0.6142, 0.9004], ["O", 0.3033, 0.1325, 0.6935], ["O", 0.6739, 0.1767, 0.6893], ["Si", 0.9675, 0.824, 0.7656], ["Dy", 0.7239, 0.2281, 0.9453], ["O", 0.9121, 0.6511, 0.7703], ["O", 0.6987, 0.013, 0.8319], ["O", 0.857, 0.1525, 0.9638], ["O", 0.6569, 0.3638, 0.9649], ["Dy", 0.7065, 0.5141, 0.6633], ["Dy", 0.3428, 0.0249, 0.9351], ["O", 0.4604, 0.5878, 0.9113], ["Dy", 0.4565, 0.6295, 0.665], ["O", 0.6408, 0.0317, 0.7462], ["Dy", 0.5072, 0.8225, 0.9324], ["Dy", 0.8872, 0.8347, 0.6708], ["O", 0.3753, 0.5437, 0.7128], ["O", 0.1685, 0.34, 0.6358], ["O", 0.4593, 0.7949, 0.7815], ["Si", 0.8704, 0.1452, 0.8273], ["Dy", 0.5733, 0.5545, 0.7297], ["O", 0.5117, 0.4986, 0.6358], ["Dy", 0.3125, 0.3281, 0.9342], ["Dy", 0.6694, 0.9819, 0.6671], ["N", 0.3485, 0.9278, 0.8207], ["Dy", 0.0025, 0.7622, 0.9303], ["O", 0.5083, 0.9991, 0.6343], ["Dy", 0.9193, 0.4117, 0.7948], ["Dy", 0.1693, 0.1762, 0.6609], ["O", 0.3281, 0.1783, 0.9643], ["Dy", 0.1474, 0.433, 0.7333], ["Dy", 0.939, 0.7552, 0.8222], ["O", 0.0173, 0.6014, 0.8298], ["O", 0.0032, 0.9795, 0.9632], ["Si", 0.2859, 0.0173, 0.7996], ["O", 0.4276, 0.2307, 0.9045], ["O", 0.8321, 0.683, 0.633], ["O", 0.4395, 0.389, 0.8591], ["O", 0.3952, 0.0839, 0.7692], ["O", 0.6977, 0.4481, 0.7133], ["O", 0.0024, 0.5129, 0.6337], ["Dy", 0.5675, 0.6306, 0.8682], ["O", 0.33, 0.1727, 0.6335], ["O", 0.318, 0.6637, 0.9624], ["Dy", 0.1334, 0.2378, 0.7945], ["O", 0.4551, 0.8238, 0.6854], ["O", 0.8604, 0.0086, 0.6932], ["O", 0.6396, 0.7678, 0.744], ["O", 0.8693, 0.293, 0.8388], ["Dy", 0.4429, 0.7905, 0.7327], ["Dy", 0.1341, 0.513, 0.9358], ["N", 0.1191, 0.9264, 0.7843], ["O", 0.4768, 0.4869, 0.966], ["O", 0.1779, 0.8403, 0.9632], ["O", 0.9083, 0.3834, 0.7454], ["O", 0.3191, 0.6599, 0.6339], ["N", 0.1049, 0.195, 0.7454], ["O", 0.3051, 0.1746, 0.8136], ["O", 0.6007, 0.2727, 0.8559], ["O", 0.0057, 0.0002, 0.6355], ["O", 0.4168, 0.9211, 0.8969], ["Dy", 0.6612, 0.6033, 0.9378], ["O", 0.8433, 0.6648, 0.966], ["Dy", 0.4765, 0.1398, 0.6622], ["Dy", 0.8756, 0.3286, 0.6621], ["Dy", 0.5674, 0.0332, 0.7933], ["O", 0.8246, 0.7881, 0.9115], ["O", 0.2002, 0.6745, 0.736], ["O", 0.1732, 0.8427, 0.6347], ["O", 0.1655, 0.3503, 0.9637], ["Dy", 0.871, 0.4507, 0.8724], ["Dy", 0.2077, 0.8164, 0.8724], ["O", 0.6936, 0.9662, 0.9047], ["O", 0.9712, 0.4762, 0.9648], ["O", 0.4475, 0.6657, 0.8341]]}, "definitions": "The barrier for holes is the channel's valence edge less the insulator's, and that for electrons is the insulator's conduction edge less the channel's. By our own rule, the glass's valence edge passes over one filled level for every 20 anions, which in oxides usually puts it 0.2 to 0.7 eV under the highest, and with nitrogen can put it further. Its conduction edge passes over up to as many empty levels that are spread over fewer than ten atoms.", "run_times": ["r²SCAN and HSE06 on the channel's crystal in our DFT code (8 atoms): 8 s on 16 vCPUs (Intel Xeon).", "melt, quench and vibrations of the glass with PET-MAD, 6 runs (99 atoms): 1,351 to 1,722 s each on 4 vCPUs (AMD EPYC).", "r²SCAN relaxation of the glass in our DFT code, 6 runs (99 atoms): 320 to 994 s each on 16 vCPUs (Intel Xeon).", "levels of the glass in our DFT code, once with HSE06 and twice with dielectric-dependent PBE0, 6 runs (99 atoms): 494 to 2,097 s each on 16 vCPUs (Intel Xeon).", "melt and quench of the insulator on the channel with PET-MAD, 10 runs (276 atoms): 872 to 1,793 s each on 16 vCPUs (AMD EPYC, Intel Xeon).", "r²SCAN relaxation of the stack in our DFT code, 10 runs (372 atoms): 273 to 887 s each on 16 vCPUs (AMD EPYC, Intel Xeon)."]}